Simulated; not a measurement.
{"formula": "Ag3Sc3HfS8", "space_group": "C2/m", "property": "spin–orbit splittings at the band edges", "method": {"name": "r²SCAN with spin–orbit coupling", "program": "dft", "known_error": "In our tests on 11 semiconductors with no atom heavier than tellurium, r²SCAN's split-off energies were typically 5% under the measured ones (in Carrier and Wei, arXiv:cond-mat/0403409), while its gaps are usually too narrow, and its spin splittings have had only one test against measurement (Sakano et al., arXiv:1205.3005)."}, "notes": ["The bands, and so the gap, were made self-consistent with spin–orbit coupling, with no atom moved.", "The crystal has an inversion, which with time reversal keeps every level twofold, so no band's spins are split.", "Coordinates of k are in the reciprocal axes of the conventional cell.", "The remaining notes are on the crystal's structure and ground state.", "r²SCAN puts Cu's and Ag's filled d levels too high, so such a compound's gap is typically 0.6 to 1.1 eV too narrow, and can close."], "caution": "The crystal's structure or ground state is in some doubt; see the notes after the results.", "values": {"r²SCAN_gap_without_the_coupling_eV": 1.34, "r²SCAN_gap_with_the_coupling_eV": 1.33, "valence_top_at": "zone-boundary point k = (1, 0, −0.5)", "conduction_bottom_at": "zone-boundary point k = (0, 0, 0.5)", "valence_spin_splitting_meV": 0, "valence_spin_splitting_coefficient_α_eV_Å": 0, "conduction_spin_splitting_meV": 0, "conduction_spin_splitting_coefficient_α_eV_Å": 0}, "structure": {"cell": {"a": 13.014, "b": 7.448, "c": 10.083, "beta": 139.42}, "sites": [["Ag", "2a", 0, 0, 0], ["Ag", "4e", 0.25, 0.25, 0], ["Sc", "2c", 0, 0, 0.5], ["Sc", "4f", 0.25, 0.25, 0.5], ["Hf", "2d", 0, 0.5, 0.5], ["S", "4i", 0.0383, 0, 0.2832], ["S", "4i", 0.4615, 0, 0.7126], ["S", "8j", 0.2102, 0.2523, 0.7164]], "relaxed_in": "r²SCAN", "starting_structure": "a calculated one from the Alexandria database"}, "ground_state": {"method": "r²SCAN", "program": "dft", "energy_above_hull_meV_per_atom": 39, "magnetic_order": "none"}, "notes_on_the_results": {"notes": ["Without the coupling, the conduction edge at the zone-boundary point k = (0, 0, 0.5) has three levels within 207 meV. With it, the second pair of levels there lies 165 meV higher than the first, and the third 217 meV higher. The closest fit to one threefold level has a split-off energy of 44 meV. That doesn't count as a value, since unrelated levels can fit so small an energy by chance.", "Without the coupling, the valence edge isn't a threefold level that lies clear of the other bands, so it gets no split-off energy.", "The remaining notes are on the crystal's structure and ground state.", "The crystal's relaxation moved far from the starting structure."]}, "run_times": {"this_property": ["r²SCAN+SOC single point with band energies (15 atoms, 3×3×3 k-mesh, with a search for the band edges over many further k-points): 15 s on 16 vCPUs (AMD EPYC)."]}}